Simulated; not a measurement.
{"formula": "VB2", "space_group": "P6/mmm", "property": "the elastic constants, and the bulk, shear and Young's moduli", "method": {"name": "small strains, starting from the crystal as relaxed in LAK", "program": "VASP 6.6.1", "run_in": "LAK", "as_run": ["VASP strained the relaxed crystal, in LAK."], "in_general": "The cell is strained slightly along each independent direction, its atoms are relaxed, and the elastic constants are read from the stresses, in the ground state's own method and magnetic order. The moduli are Hill's means for a dense polycrystal at 0 K. They say how a perfect crystal gives at first, and nothing of when it yields or breaks. Our DFT code, VASP or ABINIT gives the forces and stresses, and our own scripts fit the constants to them. Outside our DFT code they also relax the atoms, and they correct VASP's stress for its cutoff."}, "notes": ["VASP strained the relaxed crystal, in LAK."], "values": {"bulk_modulus_in_GPa": 297, "shear_modulus_in_GPa": 260, "Young's_modulus_in_GPa": 603}, "structure": {"cell": {"a": 2.994, "c": 3.048}, "sites": [["V", "1a", 0, 0, 0], ["B", "2d", "1/3", "2/3", 0.5]], "relaxed_in": "LAK", "starting_structure": "a measured one from the Crystallography Open Database"}, "notes_on_the_results": {"notes": ["Elastic constants in GPa (atoms relaxed under strains of about 2%, x along a and y in the plane of a and b): C₁₁ = 722, C₁₂ = 115, C₁₃ = 124, C₃₃ = 526, C₄₄ = 236.", "A polycrystal, by Hill's mean: bulk modulus 297 GPa, shear modulus 260 GPa, Young's modulus 603 GPa, Poisson's ratio 0.16."]}, "run_times": {"this_calculation": ["The learned potential PET-OMat, finite-difference Hessian to precondition DFT's relaxation, 4 runs (3 atoms): 1 to 13 s each on 4 vCPUs (AMD EPYC), summing to 27 s.", "VASP, LAK relaxation in a fixed cell for the elastic constants, 4 runs (3 atoms, 15,000 k-points): from 49 s (1 step) to 11 min (3 steps) on 16 vCPUs, summing to 24 min.", "Together these used 6.3 vCPU-hours."]}}